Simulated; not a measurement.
{"title": "Diffusion of Zn through Zr, as an interstitial", "series": ["Guests in Zr, between the sites", "Zn in elemental metals, between the sites"], "method": "Plane-wave PAW DFT in our DFT code, in a neutral periodic cell of the ideal crystal, of fixed size, at 0 K, with no zero-point energy or spin–orbit coupling. The learned potential PET-MAD-S 1.6 proposed starting structures, and gives none of the values. r²SCAN relaxed them with quicker settings: a 2×2×2 k-mesh, a smearing of 0.2 eV, coarser grids, larger cores for a host's late metals, and plane waves that fade out around 390 eV. r²SCAN's energies are single points at those structures, on a 5×5×4 mesh (interpolated from a coarser one) with that cutoff at 390 eV and a search for lower electronic and magnetic states, and are extrapolated from a smearing of 0.1 eV to none. PBEsol, RPBE and optB86b-vdW gave single points on the coarse mesh, with spin only where r²SCAN has moments and with those structures stretched to each one's own lattice, and take r²SCAN's correction for the mesh.", "search": "The potential found 6 forms and tried 42 paths between them. r²SCAN then made 35 relaxations, screened the saddles that could matter by single points, and made 29 climbing-image elastic bands, from bent starts. No saddle's vibrations were calculated. The search lets the guest push out a host atom that stays near, but adds no other defect to the ideal crystal. This is diffusion through the perfect lattice, while in a real film grain boundaries are often much faster.", "definitions": "The migration barrier is the highest saddle of the lowest path found on which the guest can travel without end, over the defect's lowest form. The highest saddle over the guest's own element is the solution energy plus the barrier. The guest comes from hexagonal close-packed Zn. A relaxation volume is by how much the defect would swell the crystal at a fixed shape (which the bulk modulus also assumes), and directions are on the conventional cell's three axes.", "known_errors": "Against measurements, the main method's activation energies, by the lower of both routes, were 24% off on average (0.28 eV, and at worst 56% too low, for Ni in Zr) for 5 fast diffusers in Ti and Zr. Differences between guests in one host were off by 0.26 eV, which is 26% of their mean size, and 6 of the 6 over 0.3 eV had the right sign. That misses our mark for the values. The barrier wasn't checked apart from the other terms. In tests, a final mesh 1.6 times as dense moved 9 barriers by 0.01 eV on average (0.4% of their size, and 0.03 eV at most), and 21 vacancies' formation energies by 0.03 eV on average (1.4% of their size, and 0.13 eV at most). Cells of twice the size moved 14 barriers by 0.09 eV on average (3.0% of their size, and 0.39 eV at most), and 12 vacancies' formation energies by 0.07 eV on average (2.3% of their size, and 0.29 eV at most). VASP in our DFT code's place moved 7 barriers by 0.01 eV on average (0.3% of their size, and 0.02 eV at most), and 4 vacancies' formation energies by 0.01 eV on average (0.3% of their size, and 0.02 eV at most). The search can miss a lower path or form. Of 53 routes that a test searched again, twice as hard and with other potentials, 4 ended with a saddle or a resting form over 0.1 eV lower, and 2 with one that much higher, by up to 23% of the barrier. ", "doubts": ["Some of these results are doubtful; see the notes after them."], "host": {"name": "Zr", "structure": "hexagonal close-packed", "space_group": "P6_3/mmc (194)", "r²SCAN lattice constants, Å": [3.245, 3.245, 5.155], "r²SCAN bulk modulus, GPa": 95, "supercell": "96 sites, at least 12.98 Å from their images"}, "values": {"migration barrier, eV": {"r²SCAN": 0.26, "PBEsol": 0.21, "RPBE": 0.28, "optB86b-vdW": 0.23}, "solution energy, eV": {"r²SCAN": 1.66, "PBEsol": 1.67, "RPBE": 1.75, "optB86b-vdW": 1.68}, "highest saddle over the guest's own element, eV": {"r²SCAN": 1.92, "PBEsol": 1.88, "RPBE": 2.03, "optB86b-vdW": 1.91}, "highest saddle over the guest on a host's site, eV": {"r²SCAN": 2.07, "PBEsol": 2.09, "RPBE": 2.2, "optB86b-vdW": 2.14}, "directions": "That barrier is for travel in all three dimensions.", "agreement": "r²SCAN, PBEsol, RPBE and optB86b-vdW put the migration barrier from 0.21 to 0.28 eV, a spread of 27% of r²SCAN's value."}, "rates": {"about": "Each is log₁₀ of a rate in s⁻¹, as ν exp(−E/kT) with that functional's energy. ν is 1.4 THz, the frequency in a sine-shaped well of the limiting hop's r²SCAN height, length and mass. That leaves out the entropy and the number of equivalent hops, which can add two or more decades, and an error of 0.1 eV is 0.75 decades at 400 °C. Where the barrier is under a few kT, this law doesn't hold.", "one interstitial's passages over the highest saddle": {"100 °C": {"r²SCAN": 8.7, "PBEsol": 9.3, "RPBE": 8.3, "optB86b-vdW": 9.0}, "400 °C": {"r²SCAN": 10.2, "PBEsol": 10.6, "RPBE": 10.0, "optB86b-vdW": 10.4}, "800 °C": {"r²SCAN": 10.9, "PBEsol": 11.2, "RPBE": 10.8, "optB86b-vdW": 11.0}}}, "the lowest form, in r²SCAN": {"form": "The guest lies off the sites, 1.88 Å from the nearest.", "guest's nearest atoms' distances, Å": {"Zr": [2.52, 2.52, 2.62, 2.62, 2.8, 2.8, 3.18, 3.19]}, "guest's moment, μB": 0.0, "relaxation volume, Å³": 18.6, "atoms around the guest (x y z from it, Å)": "Zr 0.53 -1.73 1.75; Zr -1.75 -0.41 -1.76; Zr -1.34 1.70 1.47; Zr 2.14 -0.32 -1.48; Zr 1.95 1.52 1.32; Zr 0.35 2.44 -1.33; Zr -2.71 -1.25 1.12; Zr 0.28 -2.98 -1.13"}, "the highest saddle, in r²SCAN": {"on a hop in which": "the guest moves 2.43 Å and an atom of Zr moves 1.66 Å", "guest's nearest atoms' distances, Å": {"Zr": [2.53, 2.57, 2.6, 2.83, 2.86, 2.9, 3.23, 3.26]}, "guest's moment, μB": 0.0, "relaxation volume, Å³": 16.2, "atoms around the guest (x y z from it, Å)": "Zr -2.26 -0.49 -1.02; Zr 2.42 0.06 -0.86; Zr 0.59 1.29 2.18; Zr -1.11 -1.82 1.86; Zr 0.55 -2.68 -0.82; Zr 0.47 2.80 -0.60; Zr 0.38 0.89 -3.08; Zr 2.11 -1.72 1.80; Zr -2.62 1.07 1.77"}, "path": {"about": "Energies here are r²SCAN's with the quicker settings, over form A, which is the lowest with the final ones. These hops can be repeated without end, and each round advances the guest by 2.58 Å along [0 0 1] on average.", "forms": {"A": {"energy, eV": 0.0, "form": "The guest lies off the sites, 1.88 Å from the nearest."}, "B": {"energy, eV": 0.09, "form": "The guest lies off the sites, 0.79 Å from the nearest. Empty or shared site: Zr (0.8 Å from the guest). An atom of Zr (2.5 Å from the guest) lies off the sites, 2.49 Å from an atom of Zr."}}, "hops": [{"from": "A", "to": "B", "in which": "the guest moves 2.43 Å and an atom of Zr moves 1.66 Å", "top, eV": 0.26}, {"from": "B", "to": "A", "in which": "the guest moves 2.43 Å and an atom of Zr moves 1.66 Å", "top, eV": 0.26}]}, "notes_on_the_results": {"doubts": ["The search stopped with hops still untried that might give a lower path."]}, "run_times": ["r²SCAN relaxation of the perfect supercell, in our DFT code (96 atoms): 91 s on 16 vCPUs (AMD EPYC).", "r²SCAN single points at the full cutoff, on the fine mesh with a search for lower electronic states, and on the coarse mesh, in our DFT code (96 atoms): 557 s on 16 vCPUs (AMD EPYC).", "single points in PBEsol, RPBE, optB86b-vdW, in our DFT code, 2 runs (96 to 97 atoms): 147 to 708 s each on 8 vCPUs (AMD EPYC).", "relaxations of a reference crystal or molecule in each functional, in our DFT code, 4 runs (2 atoms): 5 to 13 s each on 8 vCPUs (AMD EPYC).", "a search for forms and paths with the learned potential PET-MAD-S 1.6, which only proposes structures (97 atoms): 420 s on 8 vCPUs (Intel Xeon).", "a stretch of the search for the lowest path, which is many r²SCAN relaxations and elastic bands, in our DFT code, 9 runs (97 atoms): 3 to 5,847 s each on 16 vCPUs (AMD EPYC).", "r²SCAN single points at the full cutoff, on the fine mesh with a search for lower electronic states, and on the coarse mesh, in our DFT code, 3 runs (97 atoms): 32 to 37 s each on one H100."]}